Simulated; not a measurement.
{"formula": "HoPt2", "space_group": "Fd-3m", "property": "relaxed structure and ground state", "method": {"name": "vdW-DF2", "program": "VASP 6.6.1", "in_general": "The crystal is relaxed with density functional theory in VASP, a plane-wave PAW code, using vdW-DF2, a nonlocal van der Waals functional, with spin. DFT starts from a learned potential's guess (PET-MAD or PET-OMat) where that lies near the starting structure, and from the starting structure too where the guess goes far. A few collinear magnetic orders are tried wherever a moment survives, and the relaxation keeps the starting symmetry unless such an order lowers it. All this is at 0 K, for perfectly ordered crystals, without zero-point energy, spin–orbit coupling or a Hubbard U. VASP gives the energies, forces and stresses, and our own optimiser moves the atoms and the cell, with the stress corrected for the finite cutoff.", "caveats": ["Holding 4f in the core can leave false steps in formation energy against La and Lu, which keep it in the valence. We haven't measured them in vdW-DF2. A frozen 4f shell overstates the lanthanides' contraction. In our r²SCAN tests against measured cells, insulators' volumes were typically 2% too large with Pr or Nd and 1 to 2% too small with Dy to Tm, against 0.5% too large with Y, La or Lu.", "Our PAW files hold the 4f electrons of Ho in the core, as those of a trivalent ion, so its 4f moments and levels are left out unless a method treats that shell by name."]}, "notes": ["Ho is calculated as trivalent, with its 4f electrons held in the core, so their moment and levels are left out.", "Holding 4f in the core can leave false steps in formation energy against La and Lu, which keep it in the valence. We haven't measured them in vdW-DF2. A frozen 4f shell overstates the lanthanides' contraction. In our r²SCAN tests against measured cells, insulators' volumes were typically 2% too large with Pr or Nd and 1 to 2% too small with Dy to Tm, against 0.5% too large with Y, La or Lu."], "values": {"volume_Å3_per_atom": 20.48, "density_g_per_cm3": 15.0, "formation_energy_eV_per_atom": -1.096, "band_gap_eV": 0.0, "magnetic_order_without_4f_moments": "none"}, "structure": {"origin_choice": 2, "cell": {"a": 7.892}, "sites": [["Ho", "8a", 0.125, 0.125, 0.125], ["Pt", "16d", 0.5, 0.5, 0.5]], "relaxed_in": "vdW-DF2", "starting_structure": "a measured one from the Crystallography Open Database", "before_relaxation": {"space_group": "Fd-3m", "origin_choice": 2, "cell": {"a": 7.586}, "sites": [["Ho", "8a", 0.125, 0.125, 0.125], ["Pt", "16d", 0.5, 0.5, 0.5]]}}, "measured": ["Measured at an unlisted temperature: a = 7.586 Å (Transactions of the Metallurgical Society of AIME 236, 1509, 1966; COD 1537883). The relaxed volume is 12.6% larger."], "notes_on_the_results": {"notes": ["Relaxed HoPt₂: space group Fd-3m, 6 atoms in the primitive cell, 20.48 Å³ per atom, 15.00 g/cm³", "Neighbours: Ho has 12 Pt at 3.27 Å and 4 Ho at 3.42 Å. Pt has 6 Pt at 2.79 Å and 6 Ho at 3.27 Å [icosahedron].", "Formation energy: −1.096 eV per atom, from hcp Ho (space group P6_3/mmc) and fcc Pt (space group Fm-3m).", "Magnetism: no moments. No lower state came from starting with parallel spins. Ho's 4f moment is left out, since its 4f electrons are held in the core.", "Band gap (vdW-DF2): none, so it is a metal. The density of states at the Fermi level, averaged over about 0.1 eV, is 0.63 per eV per atom."]}, "run_times": {"this_calculation": ["The learned potential PET-OMat, first guess at the structure, which DFT may not use (6 atoms): 7 s on 4 vCPUs (AMD EPYC).", "VASP, vdW-DF2 single point, 4 runs (6 atoms): from 22 s (6×6×6 k-mesh, light settings) to 51 s (6×6×6 k-mesh, spin-polarised, light settings) on 16 vCPUs, summing to 2.3 min.", "The learned potential PET-OMat, finite-difference Hessian to precondition DFT's relaxation (6 atoms): 7 s on 4 vCPUs (AMD EPYC).", "VASP, vdW-DF2 relaxation (6 atoms, 6×6×6 k-mesh, 3 steps): 70 s on 16 vCPUs (AMD EPYC).", "VASP, vdW-DF2 single point with band energies (6 atoms, 7×7×7 k-mesh, bands at 45 k-points): 52 s on 16 vCPUs (AMD EPYC).", "Together these used 70 vCPU-minutes."]}}